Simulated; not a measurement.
{"formula": "NiGa2O4", "space_group": "P4_122", "property": "shifts of the vibrations at Γ with pressure", "method": {"name": "harmonic modes at Γ, from force constants by displacements in r²SCAN+U, in cells with 2% less and more volume, with the shape and atoms relaxed, in the same magnetic order", "program": "The DFT code, with our own scripts for the modes and their slopes", "known_error": "We haven't tested a magnet's slopes against measurement, but in 14 insulators without moments, half of 62 measured slopes, all under 10 cm⁻¹ per GPa, were met within 0.4."}, "notes": ["A Grüneisen parameter is −d ln ν/d ln V, and a slope is that times the frequency over the bulk modulus, both at zero pressure and 0 K.", "In our tests, two codes' Grüneisen parameters differed by up to 0.15 for lines above 170 cm⁻¹, and mostly by up to 0.4 for those from 90 to 150, and none under 90 was compared. For a line near 90 cm⁻¹ that pressure softens fast, they were −5.9 and −4.4.", "Polar modes are taken at their transverse frequencies.", "The remaining notes are on the crystal's structure and ground state.", "In our tests on oxides of divalent Mn or Ni, the gap in r²SCAN with a U was mostly too narrow, by up to 1.8 eV.", "r²SCAN+U can choose the wrong magnetic order, or give one to a crystal that really has none."], "values": {"highest_mode_slope_cm-1_per_GPa": 5.1, "highest_mode_gruneisen_parameter": 1.49, "least_gruneisen_parameter_of_modes_from_50_cm-1": 0.1, "modes": [{"frequency_cm-1": 132, "symmetry": "B1", "allowed_in": "Raman", "gruneisen_parameter": 0.1, "slope_cm-1_per_GPa": 0.0, "kinetic_energy_and_motion": "Ga 81%"}, {"frequency_cm-1": 136, "symmetry": "A1", "allowed_in": "Raman", "gruneisen_parameter": 0.1, "slope_cm-1_per_GPa": 0.1, "kinetic_energy_and_motion": "Ga 66%, Ni 20%"}, {"frequency_cm-1": 142, "symmetry": "B2", "allowed_in": "Raman", "gruneisen_parameter": 0.5, "slope_cm-1_per_GPa": 0.3, "kinetic_energy_and_motion": "Ga 57%, Ni 29%"}, {"frequency_cm-1": 144, "symmetry": "A2", "allowed_in": "infrared", "gruneisen_parameter": 0.3, "slope_cm-1_per_GPa": 0.2, "kinetic_energy_and_motion": "Ga 51%, Ni 34%"}, {"frequency_cm-1": 155, "symmetry": "E", "allowed_in": "Raman and infrared", "gruneisen_parameter": 0.8, "slope_cm-1_per_GPa": 0.5, "kinetic_energy_and_motion": "Ga 59%, Ni 33%"}, {"frequency_cm-1": 160, "symmetry": "B1", "allowed_in": "Raman", "gruneisen_parameter": 0.7, "slope_cm-1_per_GPa": 0.5, "kinetic_energy_and_motion": "Ni 64%, Ga 27%"}, {"frequency_cm-1": 182, "symmetry": "A2", "allowed_in": "infrared", "gruneisen_parameter": 0.55, "slope_cm-1_per_GPa": 0.5, "kinetic_energy_and_motion": "Ga 86%"}, {"frequency_cm-1": 183, "symmetry": "B2", "allowed_in": "Raman", "gruneisen_parameter": 0.81, "slope_cm-1_per_GPa": 0.7, "kinetic_energy_and_motion": "Ga 77%"}, {"frequency_cm-1": 188, "symmetry": "E", "allowed_in": "Raman and infrared", "gruneisen_parameter": 0.26, "slope_cm-1_per_GPa": 0.2, "kinetic_energy_and_motion": "Ga 66%, Ni 22%"}, {"frequency_cm-1": 189, "symmetry": "A2", "allowed_in": "infrared", "gruneisen_parameter": 0.19, "slope_cm-1_per_GPa": 0.2, "kinetic_energy_and_motion": "Ga 46%, Ni 38%, O 16%"}, {"frequency_cm-1": 195, "symmetry": "E", "allowed_in": "Raman and infrared", "gruneisen_parameter": 0.69, "slope_cm-1_per_GPa": 0.6, "kinetic_energy_and_motion": "Ga 67%, Ni 23%"}, {"frequency_cm-1": 201, "symmetry": "E", "allowed_in": "Raman and infrared", "gruneisen_parameter": 1.15, "slope_cm-1_per_GPa": 1.1, "kinetic_energy_and_motion": "Ga 47%, Ni 46%"}, {"frequency_cm-1": 206, "symmetry": "B1", "allowed_in": "Raman", "gruneisen_parameter": 0.86, "slope_cm-1_per_GPa": 0.8, "kinetic_energy_and_motion": "Ga 84%, O 16%"}, {"frequency_cm-1": 210, "symmetry": "E", "allowed_in": "Raman and infrared", "gruneisen_parameter": 0.85, "slope_cm-1_per_GPa": 0.8, "kinetic_energy_and_motion": "Ga 73%"}, {"frequency_cm-1": 229, "symmetry": "B2", "allowed_in": "Raman", "gruneisen_parameter": 1.17, "slope_cm-1_per_GPa": 1.3, "kinetic_energy_and_motion": "Ni 79%"}, {"frequency_cm-1": 231, "symmetry": "A1", "allowed_in": "Raman", "gruneisen_parameter": 1.34, "slope_cm-1_per_GPa": 1.4, "kinetic_energy_and_motion": "Ni 53%, Ga 44%"}, {"frequency_cm-1": 232, "symmetry": "A2", "allowed_in": "infrared", "gruneisen_parameter": 0.93, "slope_cm-1_per_GPa": 1.0, "kinetic_energy_and_motion": "Ga 51%, Ni 33%, O 15%"}, {"frequency_cm-1": 236, "symmetry": "B2", "allowed_in": "Raman", "gruneisen_parameter": 1.02, "slope_cm-1_per_GPa": 1.1, "kinetic_energy_and_motion": "Ga 73%, Ni 17%"}, {"frequency_cm-1": 243, "symmetry": "E", "allowed_in": "Raman and infrared", "gruneisen_parameter": 1.6, "slope_cm-1_per_GPa": 1.8, "kinetic_energy_and_motion": "Ga 58%, Ni 31%"}, {"frequency_cm-1": 293, "symmetry": "A1", "allowed_in": "Raman", "gruneisen_parameter": 1.41, "slope_cm-1_per_GPa": 1.9, "kinetic_energy_and_motion": "Ga 67%, Ni 19%"}, {"frequency_cm-1": 298, "symmetry": "E", "allowed_in": "Raman and infrared", "gruneisen_parameter": 1.11, "slope_cm-1_per_GPa": 1.6, "kinetic_energy_and_motion": "Ga 44%, Ni 39%, O 17%"}, {"frequency_cm-1": 300, "symmetry": "B1", "allowed_in": "Raman", "gruneisen_parameter": 1.32, "slope_cm-1_per_GPa": 1.9, "kinetic_energy_and_motion": "Ga 73%, Ni 19%"}, {"frequency_cm-1": 339, "symmetry": "E", "allowed_in": "Raman and infrared", "gruneisen_parameter": 1.29, "slope_cm-1_per_GPa": 2.0, "kinetic_energy_and_motion": "O 80%"}, {"frequency_cm-1": 342, "symmetry": "A2", "allowed_in": "infrared", "gruneisen_parameter": 1.17, "slope_cm-1_per_GPa": 1.9, "kinetic_energy_and_motion": "Ga 50%, O 31%, Ni 19%"}, {"frequency_cm-1": 342, "symmetry": "E", "allowed_in": "Raman and infrared", "gruneisen_parameter": 1.2, "slope_cm-1_per_GPa": 1.9, "kinetic_energy_and_motion": "Ga 54%, Ni 24%, O 22%"}, {"frequency_cm-1": 345, "symmetry": "A2", "allowed_in": "infrared", "gruneisen_parameter": 1.32, "slope_cm-1_per_GPa": 2.1, "kinetic_energy_and_motion": "O 71%, Ni 15%"}, {"frequency_cm-1": 348, "symmetry": "A1", "allowed_in": "Raman", "gruneisen_parameter": 1.37, "slope_cm-1_per_GPa": 2.2, "kinetic_energy_and_motion": "O 93%"}, {"frequency_cm-1": 352, "symmetry": "B2", "allowed_in": "Raman", "gruneisen_parameter": 1.34, "slope_cm-1_per_GPa": 2.2, "kinetic_energy_and_motion": "O 92%"}, {"frequency_cm-1": 361, "symmetry": "E", "allowed_in": "Raman and infrared", "gruneisen_parameter": 1.4, "slope_cm-1_per_GPa": 2.4, "kinetic_energy_and_motion": "O 87%"}, {"frequency_cm-1": 368, "symmetry": "B2", "allowed_in": "Raman", "gruneisen_parameter": 1.1, "slope_cm-1_per_GPa": 1.9, "kinetic_energy_and_motion": "Ga 44%, Ni 42%"}, {"frequency_cm-1": 391, "symmetry": "A2", "allowed_in": "infrared", "gruneisen_parameter": 1.71, "slope_cm-1_per_GPa": 3.1, "kinetic_energy_and_motion": "O 68%, Ni 22%"}, {"frequency_cm-1": 393, "symmetry": "B2", "allowed_in": "Raman", "gruneisen_parameter": 1.49, "slope_cm-1_per_GPa": 2.8, "kinetic_energy_and_motion": "O 82%"}, {"frequency_cm-1": 406, "symmetry": "E", "allowed_in": "Raman and infrared", "gruneisen_parameter": 1.6, "slope_cm-1_per_GPa": 3.1, "kinetic_energy_and_motion": "O 79%"}, {"frequency_cm-1": 409, "symmetry": "B1", "allowed_in": "Raman", "gruneisen_parameter": 1.37, "slope_cm-1_per_GPa": 2.6, "kinetic_energy_and_motion": "O 91%"}, {"frequency_cm-1": 412, "symmetry": "A2", "allowed_in": "infrared", "gruneisen_parameter": 1.5, "slope_cm-1_per_GPa": 2.9, "kinetic_energy_and_motion": "O 90%"}, {"frequency_cm-1": 413, "symmetry": "E", "allowed_in": "Raman and infrared", "gruneisen_parameter": 1.54, "slope_cm-1_per_GPa": 3.0, "kinetic_energy_and_motion": "O 86%"}, {"frequency_cm-1": 415, "symmetry": "A1", "allowed_in": "Raman", "gruneisen_parameter": 1.37, "slope_cm-1_per_GPa": 2.7, "kinetic_energy_and_motion": "O 93%"}, {"frequency_cm-1": 418, "symmetry": "A2", "allowed_in": "infrared", "gruneisen_parameter": 1.68, "slope_cm-1_per_GPa": 3.3, "kinetic_energy_and_motion": "O 79%; stretches Ga–O"}, {"frequency_cm-1": 424, "symmetry": "B2", "allowed_in": "Raman", "gruneisen_parameter": 1.61, "slope_cm-1_per_GPa": 3.2, "kinetic_energy_and_motion": "O 80%"}, {"frequency_cm-1": 439, "symmetry": "B1", "allowed_in": "Raman", "gruneisen_parameter": 1.49, "slope_cm-1_per_GPa": 3.1, "kinetic_energy_and_motion": "O 91%; stretches Ga–O"}, {"frequency_cm-1": 458, "symmetry": "E", "allowed_in": "Raman and infrared", "gruneisen_parameter": 1.4, "slope_cm-1_per_GPa": 3.0, "kinetic_energy_and_motion": "O 93%"}, {"frequency_cm-1": 492, "symmetry": "E", "allowed_in": "Raman and infrared", "gruneisen_parameter": 1.33, "slope_cm-1_per_GPa": 3.1, "kinetic_energy_and_motion": "O 96%; stretches Ga–O"}, {"frequency_cm-1": 494, "symmetry": "B1", "allowed_in": "Raman", "gruneisen_parameter": 1.57, "slope_cm-1_per_GPa": 3.6, "kinetic_energy_and_motion": "O 91%; stretches Ga–O"}, {"frequency_cm-1": 504, "symmetry": "E", "allowed_in": "Raman and infrared", "gruneisen_parameter": 1.62, "slope_cm-1_per_GPa": 3.8, "kinetic_energy_and_motion": "O 91%; stretches Ga–O"}, {"frequency_cm-1": 517, "symmetry": "E", "allowed_in": "Raman and infrared", "gruneisen_parameter": 1.19, "slope_cm-1_per_GPa": 2.9, "kinetic_energy_and_motion": "O 89%"}, {"frequency_cm-1": 519, "symmetry": "B2", "allowed_in": "Raman", "gruneisen_parameter": 1.43, "slope_cm-1_per_GPa": 3.5, "kinetic_energy_and_motion": "O 96%; stretches Ga–O"}, {"frequency_cm-1": 522, "symmetry": "A1", "allowed_in": "Raman", "gruneisen_parameter": 1.16, "slope_cm-1_per_GPa": 2.8, "kinetic_energy_and_motion": "O 98%"}, {"frequency_cm-1": 538, "symmetry": "B1", "allowed_in": "Raman", "gruneisen_parameter": 1.15, "slope_cm-1_per_GPa": 2.9, "kinetic_energy_and_motion": "O 94%"}, {"frequency_cm-1": 547, "symmetry": "A1", "allowed_in": "Raman", "gruneisen_parameter": 1.06, "slope_cm-1_per_GPa": 2.7, "kinetic_energy_and_motion": "O 94%"}, {"frequency_cm-1": 555, "symmetry": "A2", "allowed_in": "infrared", "gruneisen_parameter": 2.27, "slope_cm-1_per_GPa": 5.9, "kinetic_energy_and_motion": "O 91%; stretches Ga–O"}, {"frequency_cm-1": 565, "symmetry": "B1", "allowed_in": "Raman", "gruneisen_parameter": 2.03, "slope_cm-1_per_GPa": 5.4, "kinetic_energy_and_motion": "O 94%; stretches Ga–O"}, {"frequency_cm-1": 594, "symmetry": "B2", "allowed_in": "Raman", "gruneisen_parameter": 1.92, "slope_cm-1_per_GPa": 5.4, "kinetic_energy_and_motion": "O 93%; stretches Ga–O"}, {"frequency_cm-1": 594, "symmetry": "E", "allowed_in": "Raman and infrared", "gruneisen_parameter": 2.03, "slope_cm-1_per_GPa": 5.7, "kinetic_energy_and_motion": "O 91%; stretches Ga–O"}, {"frequency_cm-1": 601, "symmetry": "A1", "allowed_in": "Raman", "gruneisen_parameter": 2.0, "slope_cm-1_per_GPa": 5.7, "kinetic_energy_and_motion": "O 92%; stretches Ga–O"}, {"frequency_cm-1": 609, "symmetry": "E", "allowed_in": "Raman and infrared", "gruneisen_parameter": 1.66, "slope_cm-1_per_GPa": 4.8, "kinetic_energy_and_motion": "O 96%; stretches Ga–O"}, {"frequency_cm-1": 611, "symmetry": "A2", "allowed_in": "infrared", "gruneisen_parameter": 2.03, "slope_cm-1_per_GPa": 5.8, "kinetic_energy_and_motion": "O 90%; stretches Ga–O"}, {"frequency_cm-1": 638, "symmetry": "B1", "allowed_in": "Raman", "gruneisen_parameter": 1.66, "slope_cm-1_per_GPa": 5.0, "kinetic_energy_and_motion": "O 94%; stretches Ga–O"}, {"frequency_cm-1": 684, "symmetry": "E", "allowed_in": "Raman and infrared", "gruneisen_parameter": 1.59, "slope_cm-1_per_GPa": 5.1, "kinetic_energy_and_motion": "O 97%; stretches Ga–O"}, {"frequency_cm-1": 709, "symmetry": "E", "allowed_in": "Raman and infrared", "gruneisen_parameter": 1.54, "slope_cm-1_per_GPa": 5.1, "kinetic_energy_and_motion": "O 93%; stretches Ga–O"}, {"frequency_cm-1": 710, "symmetry": "B2", "allowed_in": "Raman", "gruneisen_parameter": 1.59, "slope_cm-1_per_GPa": 5.3, "kinetic_energy_and_motion": "O 99%; stretches Ga–O"}, {"frequency_cm-1": 732, "symmetry": "A1", "allowed_in": "Raman", "gruneisen_parameter": 1.49, "slope_cm-1_per_GPa": 5.1, "kinetic_energy_and_motion": "O 100%; stretches Ga–O"}], "bulk_modulus_GPa": 213, "percent_change_of_axes_for_1_percent_of_volume": {"a": 0.33, "c": 0.33}}, "structure": {"cell": {"a": 5.85, "c": 8.252}, "sites": [["Ni", "4a", 0, 0.2445, 0], ["Ga", "4b", 0.5, 0.242, 0], ["Ga", "4c", 0.2536, 0.2536, 0.375], ["O", "8d", 0.0104, 0.2589, 0.7503], ["O", "8d", 0.259, 0.4862, 0.9901]], "relaxed_in": "r²SCAN+U (U = 2.4 eV on Ni)", "starting_structure": "a calculated one from the Open Quantum Materials Database"}, "ground_state": {"method": "r²SCAN+U", "program": "dft", "energy_above_hull_meV_per_atom": 0, "magnetic_order": "antiferromagnetic"}, "notes_on_the_results": {"notes": ["A separate calculation of its harmonic spectrum, by frozen waves, found no imaginary mode at its own wavevectors."]}, "run_times": {"this_property": ["r²SCAN+U relaxation in a fixed cell, 5 runs (56 atoms, 5×5×5 k-mesh, spin-polarised): from 62 s (2 steps) to 2.2 min (4 steps) on 16 vCPUs (AMD EPYC), summing to 7.6 min.", "r²SCAN+U finite-difference Γ-point phonons with their ground state, 3 runs (56 atoms, 36 k-points, spin-polarised): 18 to 19 min each on 16 vCPUs (AMD EPYC), summing to 55 min.", "Together these used 17 vCPU-hours."]}}